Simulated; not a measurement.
{"formula": "K3MnF6", "space_group": "P2_1/c", "property": "relaxed structure and formation energy", "method": {"name": "r²SCAN+U (U = 1.7 eV on Mn)", "program": "dft", "known_error": "On oxides and halides with a U in our tests, it missed measured formation enthalpies by 0.03 eV per atom and volumes by 1% on average. Its competing phases and elements may have used any of our builds. Put on one zero, their energies agreed within 0.13 meV per atom in nine of ten, but about one magnetic run in fifty ended in another state."}, "notes": ["The hull is built from a list of measured and predicted phases of these elements, in the same method. Most of those were relaxed by a learned potential and then loosely by DFT, which in a few left the potential's cell as it was.", "The energies of the metals with a U, and of O₂, F₂ and Cl₂, each have a shift that is fitted to measured formation enthalpies.", "In our tests on fluorides of Cr and Co, the method favoured the metal's higher valence by about 0.2 eV per metal atom, which bears on the energy above the hull.", "A label such as K1 counts that element's sites, in the structure's order.", "The formation energy is relative to bcc K, Mn's fitted energy and F₂'s fitted energy.", "In our tests on five chlorides and bromides, the gap in r²SCAN with a U was up to 1.5 eV too narrow. We have tested no fluoride, whose gap may be several eV too narrow.", "r²SCAN+U can choose the wrong magnetic order, or give one to a crystal that really has none."], "caution": "Some of these results are doubtful; see the notes after them.", "values": {"formation_energy_eV_per_atom": -2.993, "energy_above_hull_meV_per_atom": 0, "band_gap_eV": 1.71, "gap_is_direct": false, "least_direct_gap_eV": 1.77, "density_g_per_cm3": 2.88, "volume_Å3_per_atom": 16.47, "magnetic_order": "ferromagnetic", "kind_of_order_is_decided_in_this_method": false, "net_moment_μB_per_formula_unit": 4.0, "dimensions_of_bonding": 3, "is_polar": false, "nearest_neighbours_Å": {"Mn–F": 1.86, "K–F": 2.53}, "neighbours": {"K1": "6 F (2 at 2.53, 2 at 2.58 and 2 at 2.61 Å) [KF₆ octahedron, angles 84 to 96°]", "K2": "8 F at 2.60 to 3.20 Å [1 more F at 3.56 Å]", "Mn": "6 F (2 at 1.86, 2 at 1.89 and 2 at 2.09 Å) [MnF₆ octahedron, uneven bonds]", "F1": "1 Mn at 1.86 Å and 3 K (1 at 2.58, 1 at 2.67 and 1 at 2.69 Å)", "F2": "1 Mn at 1.89 Å and 4 K at 2.61 to 2.99 Å", "F3": "1 Mn at 2.09 Å and 4 K (3 at 2.53 to 2.75 and 1 at 3.20 Å)"}, "shortest_distances_of_other_pairs_Å": {"K–K": 3.55, "K–Mn": 3.57}, "lowest_mixture_of_other_formulas": [{"formula": "K2MnF5", "space_group": "C2/c", "share_of_atoms": 0.8, "formation_energy_eV_per_atom": -2.996, "structure_is_by_analogy": true}, {"formula": "KF", "space_group": "Fm-3m", "share_of_atoms": 0.2, "formation_energy_eV_per_atom": -2.939, "structure_is_from": "the Materials Project"}], "energy_above_that_mixture_meV_per_atom": -8}, "structure": {"cell": {"a": 6.066, "b": 6.388, "c": 10.493, "beta": 125.86}, "sites": [["K", "2a", 0, 0, 0], ["K", "4e", 0.267, 0.0536, 0.7481], ["Mn", "2d", 0.5, 0, 0.5], ["F", "4e", 0.2, 0.0433, 0.2932], ["F", "4e", 0.2848, 0.6692, 0.0358], ["F", "4e", 0.3897, 0.236, 0.0679]], "relaxed_in": "r²SCAN+U (U = 1.7 eV on Mn)", "before_relaxation": {"source": "a guess, made by putting other elements into a known structure and scaling its cell", "space_group": "P2_1/c", "cell": {"a": 5.999, "b": 6.231, "c": 10.603, "beta": 123.41}, "sites": [["K", "2a", 0, 0, 0], ["K", "4e", 0.2591, 0.0546, 0.7499], ["Mn", "2d", 0.5, 0, 0.5], ["F", "4e", 0.1526, 0.0578, 0.2674], ["F", "4e", 0.2726, 0.6713, 0.0533], ["F", "4e", 0.4042, 0.2205, 0.0674]]}}, "notes_on_the_results": {"notes": ["A learned potential took the first steps in at least one of the crystal's relaxations, and DFT finished the one that gave this structure. The crystal may be unstable against a distortion of lower symmetry.", "The lowest orders that were compared lie within 1 meV per magnetic atom of each other, so in this method the crystal would order only below about 10 K, if at all, unless other pairs of spins couple more strongly.", "Learned potentials relaxed some other structures of this formula and put them higher, and DFT didn't calculate them, so one may still be lower. The nearest is in space group Fm-3m, and is estimated to lie about 45 meV per atom higher.", "The magnetic order is undecided, since the lowest states are too close to rank with confidence.", "Occupations of the d shells' natural orbitals, out of 1 for each spin, with U = 1.7 eV on Mn: Mn, majority 1.00, 0.99 × 3, 0.34 and minority 0.21, 0.14, 0.08, 0.06 × 2.", "The electrons with a U may settle in several states, and this is the lowest that a search found in this cell.", "The band gap is indirect, from the zone-boundary point k = (0.5, 0, −1) to Γ. Both edges of the gap belong to the majority spin. The least direct gap within one spin lies at a point near k = (0.25, 0.2, −0.25). Here k is in the reciprocal axes of the conventional cell.", "The search for the ground state also went on from the structure and moments of another calculation of this crystal, which had ended lower than its usual starts, and whose times aren't counted here. That calculation began from its own structure, in space group P2_1/c, which may have been a measured one."]}, "run_times": {"relaxation_and_ground_state": ["The learned potential PET-OMat, first guess at the structure, which DFT may not use (20 atoms): 13 s on 4 vCPUs (AMD EPYC).", "r²SCAN+U single point, 9 runs (20 atoms, spin-polarised): from 18 s (24 k-points, light settings) to 27 s (36 k-points) on 4 vCPUs (Intel Xeon), summing to 3.1 min.", "r²SCAN+U single point, 11 runs (spin-polarised): from 11 s (20 atoms, 24 k-points, light settings) to 89 s (40 atoms, 70 k-points) on 16 vCPUs (Intel Xeon), summing to 4.9 min.", "r²SCAN+U search for the lowest filling of the orbitals, 3 runs (20 atoms, 8 k-points, spin-polarised, light settings): 20 to 75 s each on 4 vCPUs (Intel Xeon), summing to 1.9 min.", "r²SCAN+U search for the lowest filling of the orbitals (20 atoms, 8 k-points, spin-polarised, light settings): 6 s on 16 vCPUs (Intel Xeon).", "r²SCAN+U relaxation, 2 runs (20 atoms, spin-polarised): 18 s (24 k-points, 8 steps) and 20 s (36 k-points, 7 steps) on 16 vCPUs (Intel Xeon).", "r²SCAN+U single point, 14 runs (spin-polarised): from 7 s (20 atoms, 18 k-points, light settings) to 2.9 min (40 atoms, 32 k-points, light settings) on 16 vCPUs (Intel Xeon), summing to 18 min.", "r²SCAN+U relaxation, 2 runs (spin-polarised, 2 steps): 10 s (20 atoms, 36 k-points) and 27 s (40 atoms, 16 k-points) on 16 vCPUs (Intel Xeon).", "r²SCAN+U single point with band energies, 2 runs (20 atoms, 120 k-points, spin-polarised): 25 s (bands at 40 k-points) and 42 s (bands at 75 k-points) on 16 vCPUs (Intel Xeon).", "Together these used 7.0 vCPU-hours."]}}